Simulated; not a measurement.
{"formula": "CdBeTe2", "space_group": "Cm", "property": "piezoelectric response", "method": {"name": "r²SCAN+rVV10, from the Berry phases and stresses of strained cells, the Born charges and the vibrations at Γ, at 0 K, with the response to a field in r²SCAN", "program": "dft", "known_error": "In our tests of r²SCAN on three crystals like wurtzite, d₃₃ was 2 to 20% from the measured one, and a soft crystal's coefficients, or those whose electrons' and atoms' parts largely cancel, can be much further off."}, "notes": ["The coefficients are the independent ones of one domain, in Voigt's notation, with x along a and y in the plane of a and b. e is for a held strain, and d for a free crystal. Both change sign in the inverted crystal.", "The values leave out spin–orbit coupling.", "The remaining notes are on the crystal's structure and ground state.", "The gap in r²SCAN+rVV10 is typically 20 to 30% too narrow, by our tests.", "With spin–orbit coupling a gap in r²SCAN+rVV10 is usually too narrow, so it needn't be nearer the real one than the gap without."], "caution": "Some of these results are doubtful; see the notes after them.", "values": {"largest_longitudinal_e_C_per_m2": 0.06, "largest_longitudinal_d_pC_per_N": 0.8, "largest_shear_d_pC_per_N": 1.5, "size_of_hydrostatic_d_pC_per_N": 0.6, "largest_longitudinal_g_mV_m_per_N": 9.2, "largest_thickness_coupling_k2_percent": 0.0, "largest_shear_thickness_coupling_k2_percent": 0.1, "largest_clamped_film_e31f_C_per_m2": 0.08, "largest_harvesting_figure_GPa": 0.07, "e_C_per_m2": {"e11": 0.06, "e12": 0.01, "e13": -0.01, "e15": 0.01, "e24": 0.02, "e26": 0.02, "e31": -0.03, "e32": -0.03, "e33": 0.0, "e35": -0.04}, "d_pC_per_N": {"d11": 0.8, "d12": 0.0, "d13": -0.3, "d15": 0.4, "d24": 0.6, "d26": 1.1, "d31": -0.2, "d32": -0.3, "d33": 0.1, "d35": -1.4}, "elastic_constants_GPa": {"C11": 90.8, "C12": 24.9, "C13": 35.2, "C22": 81.7, "C23": 37.4, "C33": 87.8, "C44": 26.8, "C55": 24.7, "C66": 17.7, "C15": 1.7, "C25": 5.1, "C35": -8.0, "C46": 6.0}}, "structure": {"cell": {"a": 14.109, "b": 4.234, "c": 7.558, "beta": 98.94}, "sites": [["Cd", "2a", 0, 0, 0], ["Cd", "2a", 0.2404, 0, 0.7276], ["Be", "2a", 0.4896, 0, 0.4739], ["Be", "2a", 0.7484, 0, 0.2456], ["Te", "2a", 0.2011, 0, 0.0803], ["Te", "2a", 0.4409, 0, 0.7684], ["Te", "2a", 0.665, 0, 0.5077], ["Te", "2a", 0.9244, 0, 0.3226]], "relaxed_in": "r²SCAN+rVV10", "starting_structure": "a calculated one from the Alexandria database"}, "ground_state": {"method": "r²SCAN+rVV10", "program": "dft", "energy_above_hull_meV_per_atom": 38, "magnetic_order": "none"}, "notes_on_the_results": {"notes": ["The longitudinal e is largest in size along a, at +0.06 C/m². Of that, −0.61 comes from the electrons with the atoms held, and +0.67 from the atoms' shifts.", "A plate's most nearly longitudinal thickness vibration has a coupling k² of under 0.1%, however the plate is cut. A shear thickness vibration's k² is up to 0.1%, with the normal along (x, y, z) = (−0.88, 0.00, 0.48). Its motion is along (x, y, z) = (0.51, 0.00, 0.86), with an e of 0.05 C/m² in size and a stiffness at zero field of 30.7 GPa. The static permittivity along that normal is 9.8.", "In a film that its substrate holds in the plane, the transverse coefficient e₃₁,f, which is the charge on its faces for a stretch in the plane, is up to 0.08 C/m² in size, with the film's normal along (x, y, z) = (−0.47, 0.00, 0.88). With that normal, e₃₁,f is −0.08 C/m² for a stretch along (x, y, z) = (0.88, 0.00, 0.47), against −0.04 for one across that. Of the −0.08, +0.55 comes from the electrons with the atoms held, and −0.63 from the atoms' shifts. The harvesting figure e₃₁,f²/ε is up to 0.07 GPa, with the normal along (x, y, z) = (−0.47, 0.00, 0.88), where the film's relative permittivity is 10.0.", "In size, the largest longitudinal d is 0.8 pC/N, along (x, y, z) = (1.00, 0.00, 0.04). The largest voltage coefficient g of a plate with electrodes on its faces, which is d over the free crystal's permittivity, both along its normal, is 9.2 mV m/N, along (x, y, z) = (1.00, 0.00, 0.04). The largest shear coefficient of any cut is 1.5 pC/N in size, with the field along (x, y, z) = (−0.89, 0.00, 0.46), and the shear in a plane that contains the field. The hydrostatic coefficient, which is the polarisation that an equal pressure on all sides gives, is 0.6 pC/N in size.", "No total e here reaches 0.1 C/m², and two programs' values can differ by 0.02 C/m², so e and the figures that follow from it are rough.", "The remaining notes are on the crystal's structure and ground state.", "Another structure of this formula, one built by analogy in space group I-42d, lies 20 meV per atom below the crystal."]}, "run_times": {"this_property": ["r²SCAN+rVV10 finite-difference Γ-point phonons with their ground state (8 atoms, 80 k-points): 1.7 min on 16 vCPUs (AMD EPYC).", "r²SCAN DFPT permittivity and Born charges with their ground state (8 atoms, 80 k-points, 300-point k-mesh for the density and further k-points of its own for the field's response): 65 s on 16 vCPUs (AMD EPYC).", "r²SCAN+rVV10 single point with Berry-phase polarisation, 5 runs (8 atoms, 144 k-points): 21 to 25 s each on 4 vCPUs (AMD EPYC), summing to 1.9 min.", "r²SCAN+rVV10 single point with Berry-phase polarisation, 4 runs (8 atoms, 144 k-points): 10 to 17 s each on 16 vCPUs (AMD EPYC), summing to 51 s.", "Together these used 66 vCPU-minutes."]}}